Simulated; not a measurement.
{"material": "amorphous Hf₀.₈Al₀.₂O₁.₃₈N₀.₃₅ on 4H-SiC", "family": "amorphous insulators on GaN and silicon carbide", "design": {"channel": "4H-SiC", "host": "Hf", "guest": "Al", "share": 0.2, "nitrogen": 0.2}, "what": "one periodic stack of amorphous Hf₀.₈Al₀.₂O₁.₃₈N₀.₃₅ and 4H-SiC(0001), with two interfaces", "formula": "Al7Hf29C120H24N15O58Si120", "method": "Quenched from the melt with the learned potential PET-MAD, and partly relaxed in r²SCAN with the channel's inner planes held. The barriers use this stack's line-up, HSE06 edges for the channel, and dielectric-dependent PBE0 edges for the vibrating glass. The channel is two mirrored halves, whose backs are capped with hydrogen and face each other across a gap.", "check_against_measurements": {"summary": "Barriers for holes were compared with 18 photoemission values from three groups, mostly of simple oxides on GaN. A change of insulator within one group's values was 0.63 eV off, against 1.03 eV for predicting no change, but among the metal oxides alone it was hardly better than predicting no change. Barriers for electrons failed the same check (1.6 eV off, no better than no change), and oxynitrides, the interface's own dipole and the other properties are unchecked.", "properties": {"barrier for holes": {"bar": "missed, with an error in a change of 0.63 eV, where 0.5 was allowed and predicting no change gives 1.03", "least_change_taken_as_resolved": "0.65 eV"}}, "failed": {"barrier for electrons": "an error in a change of 1.63 eV, against a bar of 0.50 and 1.60 for predicting no change"}}, "known_limit": "Against 12 measured cases on GaN and SiC, ten of this method's conduction edges were within about 0.8 eV, as often high as low. MgO's was about 3 eV too low, and that of an oxide of Al and Ti 1.5 eV too high. So a change in the barrier for electrons between insulators was no better than predicting none.", "caveats": ["By our own rule, a cell is partly crystallised if its cations' strongest Bragg peak is over half a perfect crystal's. Glassy ones have 0.15 to 0.4 of it, and some lie between.", "The hybrid's gaps of these glasses can miss those of real films by about 2 eV either way. Silica's is 9.9 eV against a measured 8.9 (Afanas'ev and Stesmans, 2000), and MgO's barriers on GaN are 2.3 eV for holes and 0.1 for electrons, against a measured 1.2 and 2.8 (Supardan and colleagues, 2019)."], "against_photoemission": "This very pair wasn't compared. In the check's HfO₂ on 4H-SiC, the insulator's conduction edge over the channel's valence edge is 0.23 eV above one group's measured value, and the barrier for holes is 0.57 eV above one group's measured value. Nitrogen moves the valence edge, and this design may miss by another amount.", "quench_ps": 13.8, "partly_crystallised": false, "strongest_bragg_peak_of_the_cations": 0.309, "barriers_ev": {"electrons": 0.928, "holes": 0.807}, "r2scan_gap_at_one_k_point_ev": 1.429, "largest_force_left_ev_angstrom": 0.126, "structure_from_learned_potential": {"lattice_angstrom": [[9.228, 5.328, 0.0], [-9.228, 5.328, 0.0], [0.0, 0.0, 43.398]], "sites_fractional": [["Si", 0.9968, 0.5011, 0.6321], ["Si", 0.1656, 0.8387, 0.6317], ["Si", 0.0002, 0.0048, 0.6309], ["Si", 0.1678, 0.3361, 0.6316], ["Si", 0.333, 0.6681, 0.6333], ["Si", 0.3339, 0.1709, 0.6321], ["Si", 0.5012, 0.5036, 0.6307], ["Si", 0.6685, 0.8347, 0.6344], ["Si", 0.4973, 0.9974, 0.6339], ["Si", 0.6648, 0.3378, 0.6312], ["Si", 0.8319, 0.6691, 0.6299], ["Si", 0.8321, 0.1693, 0.6231], ["C", 0.1656, 0.6697, 0.6183], ["C", 0.3341, 0.0018, 0.6179], ["C", 0.1661, 0.1693, 0.6169], ["C", 0.3323, 0.5023, 0.6173], ["C", 0.5013, 0.8344, 0.6184], ["C", 0.4988, 0.3351, 0.6163], ["C", 0.6677, 0.6715, 0.6165], ["C", 0.8325, 0.0015, 0.6174], ["C", 0.6633, 0.1669, 0.6179], ["C", 0.8324, 0.5017, 0.6166], ["C", 0.9996, 0.8374, 0.6168], ["C", 0.0001, 0.3361, 0.6167], ["Si", 0.1669, 0.6679, 0.5741], ["Si", 0.3334, 0.9996, 0.574], ["Si", 0.1672, 0.1673, 0.5735], ["Si", 0.3335, 0.5007, 0.5738], ["Si", 0.4998, 0.8328, 0.5744], ["Si", 0.4996, 0.3338, 0.5733], ["Si", 0.6664, 0.6676, 0.5734], ["Si", 0.8328, 0.9991, 0.5728], ["Si", 0.6649, 0.1662, 0.5729], ["Si", 0.833, 0.5006, 0.5733], ["Si", 0.0004, 0.8341, 0.5732], ["Si", 0.0008, 0.3345, 0.5726], ["C", 0.1667, 0.5, 0.5591], ["C", 0.3333, 0.8333, 0.5591], ["C", 0.1667, 1.0, 0.5591], ["C", 0.3333, 0.3333, 0.5591], ["C", 0.5, 0.6667, 0.5591], ["C", 0.5, 0.1667, 0.5591], ["C", 0.6667, 0.5, 0.5591], ["C", 0.8333, 0.8333, 0.5591], ["C", 0.6667, 1.0, 0.5591], ["C", 0.8333, 0.3333, 0.5591], ["C", 0.0, 0.6667, 0.5591], ["C", 0.0, 0.1667, 0.5591], ["Si", 0.1667, 0.5, 0.5154], ["Si", 0.3333, 0.8333, 0.5154], ["Si", 0.1667, 1.0, 0.5154], ["Si", 0.3333, 0.3333, 0.5154], ["Si", 0.5, 0.6667, 0.5154], ["Si", 0.5, 0.1667, 0.5154], ["Si", 0.6667, 0.5, 0.5154], ["Si", 0.8333, 0.8333, 0.5154], ["Si", 0.6667, 1.0, 0.5154], ["Si", 0.8333, 0.3333, 0.5154], ["Si", 0.0, 0.6667, 0.5154], ["Si", 0.0, 0.1667, 0.5154], ["C", 0.1667, 0.6667, 0.5009], ["C", 0.3333, 0.0, 0.5009], ["C", 0.1667, 0.1667, 0.5009], ["C", 0.3333, 0.5, 0.5009], ["C", 0.5, 0.8333, 0.5009], ["C", 0.5, 0.3333, 0.5009], ["C", 0.6667, 0.6667, 0.5009], ["C", 0.8333, 0.0, 0.5009], ["C", 0.6667, 0.1667, 0.5009], ["C", 0.8333, 0.5, 0.5009], ["C", 0.0, 0.8333, 0.5009], ["C", 0.0, 0.3333, 0.5009], ["Si", 0.1667, 0.6667, 0.4574], ["Si", 0.3333, 0.0, 0.4574], ["Si", 0.1667, 0.1667, 0.4574], ["Si", 0.3333, 0.5, 0.4574], ["Si", 0.5, 0.8333, 0.4574], ["Si", 0.5, 0.3333, 0.4574], ["Si", 0.6667, 0.6667, 0.4574], ["Si", 0.8333, 0.0, 0.4574], ["Si", 0.6667, 0.1667, 0.4574], ["Si", 0.8333, 0.5, 0.4574], ["Si", 0.0, 0.8333, 0.4574], ["Si", 0.0, 0.3333, 0.4574], ["C", 1.0, 0.5, 0.443], ["C", 0.1667, 0.8333, 0.443], ["C", 0.0, 0.0, 0.443], ["C", 0.1667, 0.3333, 0.443], ["C", 0.3333, 0.6667, 0.443], ["C", 0.3333, 0.1667, 0.443], ["C", 0.5, 0.5, 0.443], ["C", 0.6667, 0.8333, 0.443], ["C", 0.5, 1.0, 0.443], ["C", 0.6667, 0.3333, 0.443], ["C", 0.8333, 0.6667, 0.443], ["C", 0.8333, 0.1667, 0.443], ["Si", 1.0, 0.5, 0.3994], ["Si", 0.1667, 0.8333, 0.3994], ["Si", 0.0, 0.0, 0.3994], ["Si", 0.1667, 0.3333, 0.3994], ["Si", 0.3333, 0.6667, 0.3994], ["Si", 0.3333, 0.1667, 0.3994], ["Si", 0.5, 0.5, 0.3994], ["Si", 0.6667, 0.8333, 0.3994], ["Si", 0.5, 1.0, 0.3994], ["Si", 0.6667, 0.3333, 0.3994], ["Si", 0.8333, 0.6667, 0.3994], ["Si", 0.8333, 0.1667, 0.3994], ["C", 0.1667, 0.6667, 0.3849], ["C", 0.3333, 0.0, 0.3849], ["C", 0.1667, 0.1667, 0.3849], ["C", 0.3333, 0.5, 0.3849], ["C", 0.5, 0.8333, 0.3849], ["C", 0.5, 0.3333, 0.3849], ["C", 0.6667, 0.6667, 0.3849], ["C", 0.8333, 0.0, 0.3849], ["C", 0.6667, 0.1667, 0.3849], ["C", 0.8333, 0.5, 0.3849], ["C", 0.0, 0.8333, 0.3849], ["C", 0.0, 0.3333, 0.3849], ["H", 0.1667, 0.6667, 0.3602], ["H", 0.3333, 0.0, 0.3602], ["H", 0.1667, 0.1667, 0.3602], ["H", 0.3333, 0.5, 0.3602], ["H", 0.5, 0.8333, 0.3602], ["H", 0.5, 0.3333, 0.3602], ["H", 0.6667, 0.6667, 0.3602], ["H", 0.8333, 0.0, 0.3602], ["H", 0.6667, 0.1667, 0.3602], ["H", 0.8333, 0.5, 0.3602], ["H", 0.0, 0.8333, 0.3602], ["H", 0.0, 0.3333, 0.3602], ["Si", 0.9953, 0.4968, 0.9988], ["Si", 0.164, 0.8337, 0.9979], ["Si", 0.9977, 0.004, 0.999], ["Si", 0.1642, 0.3363, 0.9976], ["Si", 0.3339, 0.6667, 0.0001], ["Si", 0.3335, 0.1717, 0.9979], ["Si", 0.4964, 0.5006, 0.0017], ["Si", 0.6634, 0.831, 0.0006], ["Si", 0.498, 0.0007, 0.0004], ["Si", 0.6628, 0.3341, 0.0026], ["Si", 0.8345, 0.667, 0.9991], ["Si", 0.8286, 0.1665, 0.0025], ["C", 0.1648, 0.6666, 0.0127], ["C", 0.3298, 0.0009, 0.0132], ["C", 0.1654, 0.1693, 0.0131], ["C", 0.3298, 0.4998, 0.0149], ["C", 0.4987, 0.8335, 0.0145], ["C", 0.4968, 0.3343, 0.0151], ["C", 0.6668, 0.6667, 0.0143], ["C", 0.8299, 0.9986, 0.0145], ["C", 0.6629, 0.1671, 0.0157], ["C", 0.8322, 0.5004, 0.0148], ["C", 0.9998, 0.8365, 0.0132], ["C", 0.998, 0.3331, 0.0144], ["Si", 0.1663, 0.6668, 0.0573], ["Si", 0.332, 1.0, 0.0573], ["Si", 0.1666, 0.1672, 0.0572], ["Si", 0.3321, 0.4995, 0.0581], ["Si", 0.4996, 0.8331, 0.0581], ["Si", 0.4989, 0.3331, 0.0584], ["Si", 0.6671, 0.6668, 0.058], ["Si", 0.833, 0.9995, 0.0582], ["Si", 0.6659, 0.1667, 0.0588], ["Si", 0.8336, 0.5004, 0.0581], ["Si", 0.0005, 0.8343, 0.0574], ["Si", 0.0003, 0.3337, 0.0579], ["C", 0.1667, 0.5, 0.0724], ["C", 0.3333, 0.8333, 0.0724], ["C", 0.1667, 1.0, 0.0724], ["C", 0.3333, 0.3333, 0.0724], ["C", 0.5, 0.6667, 0.0724], ["C", 0.5, 0.1667, 0.0724], ["C", 0.6667, 0.5, 0.0724], ["C", 0.8333, 0.8333, 0.0724], ["C", 0.6667, 1.0, 0.0724], ["C", 0.8333, 0.3333, 0.0724], ["C", 0.0, 0.6667, 0.0724], ["C", 0.0, 0.1667, 0.0724], ["Si", 0.1667, 0.5, 0.116], ["Si", 0.3333, 0.8333, 0.116], ["Si", 0.1667, 1.0, 0.116], ["Si", 0.3333, 0.3333, 0.116], ["Si", 0.5, 0.6667, 0.116], ["Si", 0.5, 0.1667, 0.116], ["Si", 0.6667, 0.5, 0.116], ["Si", 0.8333, 0.8333, 0.116], ["Si", 0.6667, 1.0, 0.116], ["Si", 0.8333, 0.3333, 0.116], ["Si", 0.0, 0.6667, 0.116], ["Si", 0.0, 0.1667, 0.116], ["C", 0.1667, 0.6667, 0.1306], ["C", 0.3333, 0.0, 0.1306], ["C", 0.1667, 0.1667, 0.1306], ["C", 0.3333, 0.5, 0.1306], ["C", 0.5, 0.8333, 0.1306], ["C", 0.5, 0.3333, 0.1306], ["C", 0.6667, 0.6667, 0.1306], ["C", 0.8333, 0.0, 0.1306], ["C", 0.6667, 0.1667, 0.1306], ["C", 0.8333, 0.5, 0.1306], ["C", 0.0, 0.8333, 0.1306], ["C", 0.0, 0.3333, 0.1306], ["Si", 0.1667, 0.6667, 0.1741], ["Si", 0.3333, 0.0, 0.1741], ["Si", 0.1667, 0.1667, 0.1741], ["Si", 0.3333, 0.5, 0.1741], ["Si", 0.5, 0.8333, 0.1741], ["Si", 0.5, 0.3333, 0.1741], ["Si", 0.6667, 0.6667, 0.1741], ["Si", 0.8333, 0.0, 0.1741], ["Si", 0.6667, 0.1667, 0.1741], ["Si", 0.8333, 0.5, 0.1741], ["Si", 0.0, 0.8333, 0.1741], ["Si", 0.0, 0.3333, 0.1741], ["C", 1.0, 0.5, 0.1884], ["C", 0.1667, 0.8333, 0.1884], ["C", 0.0, 0.0, 0.1884], ["C", 0.1667, 0.3333, 0.1884], ["C", 0.3333, 0.6667, 0.1884], ["C", 0.3333, 0.1667, 0.1884], ["C", 0.5, 0.5, 0.1884], ["C", 0.6667, 0.8333, 0.1884], ["C", 0.5, 1.0, 0.1884], ["C", 0.6667, 0.3333, 0.1884], ["C", 0.8333, 0.6667, 0.1884], ["C", 0.8333, 0.1667, 0.1884], ["Si", 1.0, 0.5, 0.2321], ["Si", 0.1667, 0.8333, 0.2321], ["Si", 0.0, 0.0, 0.2321], ["Si", 0.1667, 0.3333, 0.2321], ["Si", 0.3333, 0.6667, 0.2321], ["Si", 0.3333, 0.1667, 0.2321], ["Si", 0.5, 0.5, 0.2321], ["Si", 0.6667, 0.8333, 0.2321], ["Si", 0.5, 1.0, 0.2321], ["Si", 0.6667, 0.3333, 0.2321], ["Si", 0.8333, 0.6667, 0.2321], ["Si", 0.8333, 0.1667, 0.2321], ["C", 0.1667, 0.6667, 0.2466], ["C", 0.3333, 0.0, 0.2466], ["C", 0.1667, 0.1667, 0.2466], ["C", 0.3333, 0.5, 0.2466], ["C", 0.5, 0.8333, 0.2466], ["C", 0.5, 0.3333, 0.2466], ["C", 0.6667, 0.6667, 0.2466], ["C", 0.8333, 0.0, 0.2466], ["C", 0.6667, 0.1667, 0.2466], ["C", 0.8333, 0.5, 0.2466], ["C", 0.0, 0.8333, 0.2466], ["C", 0.0, 0.3333, 0.2466], ["H", 0.1667, 0.6667, 0.2713], ["H", 0.3333, 0.0, 0.2713], ["H", 0.1667, 0.1667, 0.2713], ["H", 0.3333, 0.5, 0.2713], ["H", 0.5, 0.8333, 0.2713], ["H", 0.5, 0.3333, 0.2713], ["H", 0.6667, 0.6667, 0.2713], ["H", 0.8333, 0.0, 0.2713], ["H", 0.6667, 0.1667, 0.2713], ["H", 0.8333, 0.5, 0.2713], ["H", 0.0, 0.8333, 0.2713], ["H", 0.0, 0.3333, 0.2713], ["O", 0.5912, 0.5834, 0.9137], ["Hf", 0.8687, 0.9917, 0.7103], ["O", 0.4974, 0.5091, 0.9638], ["O", 0.0811, 0.798, 0.8605], ["O", 0.0898, 0.0355, 0.7933], ["O", 0.1929, 0.0159, 0.9105], ["O", 0.3484, 0.6616, 0.9618], ["Hf", 0.8901, 0.9884, 0.8097], ["Al", 0.2264, 0.7383, 0.7555], ["O", 0.5174, 0.5138, 0.6674], ["Hf", 0.5167, 0.8577, 0.8715], ["Hf", 0.7297, 0.4136, 0.7524], ["Hf", 0.3718, 0.6442, 0.8146], ["O", 0.6719, 0.8617, 0.9044], ["O", 0.6517, 0.4452, 0.7897], ["N", 0.2636, 0.0641, 0.8424], ["O", 0.2081, 0.6185, 0.7853], ["O", 0.1235, 0.6278, 0.7247], ["O", 0.3773, 0.0845, 0.735], ["O", 0.8357, 0.6697, 0.6679], ["O", 0.3738, 0.6228, 0.9073], ["Hf", 0.6591, 0.8067, 0.7616], ["O", 0.8808, 0.019, 0.7607], ["Hf", 0.8142, 0.1685, 0.7594], ["O", 0.9864, 0.0181, 0.9607], ["O", 0.9836, 0.0803, 0.9027], ["N", 0.8831, 0.1962, 0.8092], ["Hf", 0.3609, 0.0064, 0.9319], ["Hf", 0.406, 0.4476, 0.7512], ["O", 0.0221, 0.6158, 0.8235], ["Hf", 0.0959, 0.4169, 0.7032], ["N", 0.4958, 0.6067, 0.7843], ["O", 0.657, 0.3313, 0.6681], ["O", 0.8105, 0.1593, 0.9646], ["N", 0.218, 0.435, 0.8291], ["O", 0.9398, 0.2203, 0.7173], ["N", 0.1642, 0.3468, 0.958], ["Hf", 0.9354, 0.5814, 0.8695], ["Hf", 0.6374, 0.5842, 0.8162], ["Hf", 0.4549, 0.2084, 0.8634], ["Hf", 0.7288, 0.7218, 0.8828], ["N", 0.327, 0.1643, 0.6711], ["N", 0.6875, 0.8458, 0.674], ["O", 0.931, 0.3928, 0.8555], ["N", 0.668, 0.9786, 0.7295], ["O", 0.4028, 0.9036, 0.8996], ["O", 0.8487, 0.667, 0.962], ["O", 0.4994, 0.9934, 0.6717], ["Hf", 0.0002, 0.6565, 0.6945], ["O", 0.7607, 0.4469, 0.9071], ["O", 0.5887, 0.1838, 0.839], ["Hf", 0.9209, 0.2054, 0.8675], ["O", 0.6557, 0.3315, 0.9642], ["O", 0.3381, 0.6755, 0.6709], ["O", 0.4004, 0.8447, 0.7402], ["Hf", 0.2347, 0.226, 0.8177], ["O", 0.1597, 0.8294, 0.9587], ["Al", 0.2063, 0.0459, 0.7587], ["Hf", 0.1863, 0.1982, 0.9308], ["O", 0.1469, 0.8505, 0.671], ["O", 0.0024, 0.0093, 0.6693], ["O", 0.1571, 0.3406, 0.6687], ["O", 0.9171, 0.7664, 0.9041], ["Hf", 0.0256, 0.4365, 0.8097], ["N", 0.3576, 0.3179, 0.8999], ["O", 0.129, 0.3798, 0.8942], ["Hf", 0.5083, 0.8285, 0.698], ["O", 0.052, 0.1362, 0.8457], ["N", 0.3457, 0.1886, 0.9582], ["O", 0.199, 0.8742, 0.7748], ["N", 0.5502, 0.4164, 0.7253], ["O", 0.661, 0.2247, 0.7283], ["Hf", 0.502, 0.2357, 0.7], ["O", 0.436, 0.3673, 0.8388], ["O", 0.8331, 0.5779, 0.7235], ["N", 0.9874, 0.49, 0.9589], ["Al", 0.5083, 0.663, 0.9398], ["N", 0.9945, 0.4961, 0.6711], ["Hf", 0.3404, 0.4684, 0.8742], ["O", 0.5142, 0.1904, 0.9087], ["Al", 0.5152, 0.0386, 0.7461], ["O", 0.7503, 0.5788, 0.8543], ["O", 0.7072, 0.0344, 0.8559], ["O", 0.5206, 0.6633, 0.7241], ["Al", 0.1632, 0.0213, 0.6873], ["O", 0.7948, 0.7951, 0.7278], ["Hf", 0.2053, 0.8439, 0.8229], ["Hf", 0.0679, 0.9707, 0.8734], ["O", 0.4961, 0.0005, 0.9631], ["O", 0.8168, 0.1844, 0.9085], ["Hf", 0.6654, 0.6171, 0.7004], ["O", 0.7839, 0.7665, 0.7941], ["N", 0.5244, 0.6638, 0.8519], ["O", 0.6574, 0.8246, 0.9617], ["O", 0.6145, 0.1232, 0.7802], ["Al", 0.991, 0.7006, 0.9361], ["Hf", 0.8078, 0.334, 0.936], ["Hf", 0.8177, 0.0141, 0.9344], ["O", 0.0641, 0.6204, 0.9079], ["Al", 0.6656, 0.0918, 0.8184], ["O", 0.6621, 0.9256, 0.7994], ["Hf", 0.1702, 0.5163, 0.9315], ["Hf", 0.5329, 0.3775, 0.9302], ["N", 0.3796, 0.8275, 0.8338], ["O", 0.8633, 0.8772, 0.8514], ["O", 0.9047, 0.394, 0.7673], ["O", 0.307, 0.249, 0.7729], ["O", 0.0962, 0.0124, 0.7243], ["O", 0.2351, 0.436, 0.7343]]}, "structure_after_r2scan": {"lattice_angstrom": [[9.228, 5.328, 0.0], [-9.228, 5.328, 0.0], [0.0, 0.0, 43.398]], "sites_fractional": [["Si", 0.9977, 0.4954, 0.6322], ["Si", 0.1662, 0.8336, 0.6315], ["Si", 0.0018, 0.0012, 0.6313], ["Si", 0.1677, 0.3319, 0.6317], ["Si", 0.3335, 0.6658, 0.6326], ["Si", 0.3343, 0.1664, 0.6331], ["Si", 0.5016, 0.5005, 0.6311], ["Si", 0.6705, 0.8328, 0.6342], ["Si", 0.4991, 0.9961, 0.6346], ["Si", 0.6662, 0.3363, 0.6316], ["Si", 0.8337, 0.665, 0.6306], ["Si", 0.8336, 0.1672, 0.6237], ["C", 0.1657, 0.6658, 0.618], ["C", 0.3348, 0.9986, 0.618], ["C", 0.1676, 0.1662, 0.6173], ["C", 0.3329, 0.4995, 0.6175], ["C", 0.5026, 0.8332, 0.6185], ["C", 0.499, 0.3322, 0.6168], ["C", 0.6691, 0.6682, 0.6169], ["C", 0.8346, 0.9999, 0.6175], ["C", 0.6648, 0.1657, 0.6181], ["C", 0.8337, 0.4987, 0.6167], ["C", 0.0001, 0.834, 0.6169], ["C", 0.0014, 0.3327, 0.6163], ["Si", 0.1666, 0.6671, 0.5741], ["Si", 0.3336, 0.9991, 0.5742], ["Si", 0.1676, 0.1667, 0.5738], ["Si", 0.3335, 0.4999, 0.5739], ["Si", 0.5001, 0.8329, 0.5745], ["Si", 0.4994, 0.3331, 0.5737], ["Si", 0.6667, 0.667, 0.5737], ["Si", 0.8334, 0.9992, 0.5729], ["Si", 0.6654, 0.1662, 0.5732], ["Si", 0.8331, 0.5, 0.5735], ["Si", 0.0004, 0.8335, 0.5735], ["Si", 0.0007, 0.3338, 0.5725], ["C", 0.1667, 0.5, 0.5591], ["C", 0.3333, 0.8333, 0.5591], ["C", 0.1667, 1.0, 0.5591], ["C", 0.3333, 0.3333, 0.5591], ["C", 0.5, 0.6667, 0.5591], ["C", 0.5, 0.1667, 0.5591], ["C", 0.6667, 0.5, 0.5591], ["C", 0.8333, 0.8333, 0.5591], ["C", 0.6667, 1.0, 0.5591], ["C", 0.8333, 0.3333, 0.5591], ["C", 0.0, 0.6667, 0.5591], ["C", 0.0, 0.1667, 0.5591], ["Si", 0.1667, 0.5, 0.5154], ["Si", 0.3333, 0.8333, 0.5154], ["Si", 0.1667, 1.0, 0.5154], ["Si", 0.3333, 0.3333, 0.5154], ["Si", 0.5, 0.6667, 0.5154], ["Si", 0.5, 0.1667, 0.5154], ["Si", 0.6667, 0.5, 0.5154], ["Si", 0.8333, 0.8333, 0.5154], ["Si", 0.6667, 1.0, 0.5154], ["Si", 0.8333, 0.3333, 0.5154], ["Si", 0.0, 0.6667, 0.5154], ["Si", 0.0, 0.1667, 0.5154], ["C", 0.1667, 0.6667, 0.5009], ["C", 0.3333, 0.0, 0.5009], ["C", 0.1667, 0.1667, 0.5009], ["C", 0.3333, 0.5, 0.5009], ["C", 0.5, 0.8333, 0.5009], ["C", 0.5, 0.3333, 0.5009], ["C", 0.6667, 0.6667, 0.5009], ["C", 0.8333, 0.0, 0.5009], ["C", 0.6667, 0.1667, 0.5009], ["C", 0.8333, 0.5, 0.5009], ["C", 0.0, 0.8333, 0.5009], ["C", 0.0, 0.3333, 0.5009], ["Si", 0.1667, 0.6667, 0.4574], ["Si", 0.3333, 0.0, 0.4574], ["Si", 0.1667, 0.1667, 0.4574], ["Si", 0.3333, 0.5, 0.4574], ["Si", 0.5, 0.8333, 0.4574], ["Si", 0.5, 0.3333, 0.4574], ["Si", 0.6667, 0.6667, 0.4574], ["Si", 0.8333, 0.0, 0.4574], ["Si", 0.6667, 0.1667, 0.4574], ["Si", 0.8333, 0.5, 0.4574], ["Si", 0.0, 0.8333, 0.4574], ["Si", 0.0, 0.3333, 0.4574], ["C", 1.0, 0.5, 0.443], ["C", 0.1667, 0.8333, 0.443], ["C", 0.0, 0.0, 0.443], ["C", 0.1667, 0.3333, 0.443], ["C", 0.3333, 0.6667, 0.443], ["C", 0.3333, 0.1667, 0.443], ["C", 0.5, 0.5, 0.443], ["C", 0.6667, 0.8333, 0.443], ["C", 0.5, 1.0, 0.443], ["C", 0.6667, 0.3333, 0.443], ["C", 0.8333, 0.6667, 0.443], ["C", 0.8333, 0.1667, 0.443], ["Si", 1.0, 0.5, 0.3994], ["Si", 0.1667, 0.8333, 0.3994], ["Si", 0.0, 0.0, 0.3994], ["Si", 0.1667, 0.3333, 0.3994], ["Si", 0.3333, 0.6667, 0.3994], ["Si", 0.3333, 0.1667, 0.3994], ["Si", 0.5, 0.5, 0.3994], ["Si", 0.6667, 0.8333, 0.3994], ["Si", 0.5, 1.0, 0.3994], ["Si", 0.6667, 0.3333, 0.3994], ["Si", 0.8333, 0.6667, 0.3994], ["Si", 0.8333, 0.1667, 0.3994], ["C", 0.1667, 0.6667, 0.3849], ["C", 0.3333, 0.0, 0.3849], ["C", 0.1667, 0.1667, 0.3849], ["C", 0.3333, 0.5, 0.3849], ["C", 0.5, 0.8333, 0.3849], ["C", 0.5, 0.3333, 0.3849], ["C", 0.6667, 0.6667, 0.3849], ["C", 0.8333, 0.0, 0.3849], ["C", 0.6667, 0.1667, 0.3849], ["C", 0.8333, 0.5, 0.3849], ["C", 0.0, 0.8333, 0.3849], ["C", 0.0, 0.3333, 0.3849], ["H", 0.1667, 0.6667, 0.3602], ["H", 0.3333, 0.0, 0.3602], ["H", 0.1667, 0.1667, 0.3602], ["H", 0.3333, 0.5, 0.3602], ["H", 0.5, 0.8333, 0.3602], ["H", 0.5, 0.3333, 0.3602], ["H", 0.6667, 0.6667, 0.3602], ["H", 0.8333, 0.0, 0.3602], ["H", 0.6667, 0.1667, 0.3602], ["H", 0.8333, 0.5, 0.3602], ["H", 0.0, 0.8333, 0.3602], ["H", 0.0, 0.3333, 0.3602], ["Si", 0.9939, 0.4944, 0.9971], ["Si", 0.1677, 0.833, 0.9985], ["Si", 0.9988, 0.0032, 0.9988], ["Si", 0.1659, 0.335, 0.9984], ["Si", 0.3352, 0.6657, 0.9995], ["Si", 0.3331, 0.1704, 0.9985], ["Si", 0.4986, 0.5025, 0.002], ["Si", 0.6649, 0.8302, 0.0015], ["Si", 0.5005, 0.0009, 0.0003], ["Si", 0.6647, 0.3352, 0.0026], ["Si", 0.8358, 0.6654, 0.9985], ["Si", 0.8304, 0.1657, 0.0019], ["C", 0.165, 0.6639, 0.0123], ["C", 0.3328, 0.0013, 0.0137], ["C", 0.1658, 0.1677, 0.0135], ["C", 0.3316, 0.5002, 0.0151], ["C", 0.4993, 0.8331, 0.0145], ["C", 0.4978, 0.3347, 0.015], ["C", 0.6692, 0.6666, 0.0147], ["C", 0.8314, 0.9987, 0.0145], ["C", 0.6652, 0.1674, 0.0154], ["C", 0.8337, 0.5001, 0.0147], ["C", 0.0011, 0.8357, 0.0127], ["C", 0.9983, 0.3324, 0.0139], ["Si", 0.166, 0.6656, 0.0569], ["Si", 0.3328, 0.0003, 0.0575], ["Si", 0.1665, 0.1667, 0.0573], ["Si", 0.3324, 0.4997, 0.0581], ["Si", 0.4993, 0.8329, 0.058], ["Si", 0.499, 0.3333, 0.0583], ["Si", 0.6676, 0.6666, 0.0581], ["Si", 0.8333, 0.9996, 0.0581], ["Si", 0.6663, 0.1667, 0.0585], ["Si", 0.8341, 0.5003, 0.0579], ["Si", 0.0005, 0.834, 0.0571], ["Si", 1.0, 0.3337, 0.0575], ["C", 0.1667, 0.5, 0.0724], ["C", 0.3333, 0.8333, 0.0724], ["C", 0.1667, 1.0, 0.0724], ["C", 0.3333, 0.3333, 0.0724], ["C", 0.5, 0.6667, 0.0724], ["C", 0.5, 0.1667, 0.0724], ["C", 0.6667, 0.5, 0.0724], ["C", 0.8333, 0.8333, 0.0724], ["C", 0.6667, 1.0, 0.0724], ["C", 0.8333, 0.3333, 0.0724], ["C", 0.0, 0.6667, 0.0724], ["C", 0.0, 0.1667, 0.0724], ["Si", 0.1667, 0.5, 0.116], ["Si", 0.3333, 0.8333, 0.116], ["Si", 0.1667, 1.0, 0.116], ["Si", 0.3333, 0.3333, 0.116], ["Si", 0.5, 0.6667, 0.116], ["Si", 0.5, 0.1667, 0.116], ["Si", 0.6667, 0.5, 0.116], ["Si", 0.8333, 0.8333, 0.116], ["Si", 0.6667, 1.0, 0.116], ["Si", 0.8333, 0.3333, 0.116], ["Si", 0.0, 0.6667, 0.116], ["Si", 0.0, 0.1667, 0.116], ["C", 0.1667, 0.6667, 0.1306], ["C", 0.3333, 0.0, 0.1306], ["C", 0.1667, 0.1667, 0.1306], ["C", 0.3333, 0.5, 0.1306], ["C", 0.5, 0.8333, 0.1306], ["C", 0.5, 0.3333, 0.1306], ["C", 0.6667, 0.6667, 0.1306], ["C", 0.8333, 0.0, 0.1306], ["C", 0.6667, 0.1667, 0.1306], ["C", 0.8333, 0.5, 0.1306], ["C", 0.0, 0.8333, 0.1306], ["C", 0.0, 0.3333, 0.1306], ["Si", 0.1667, 0.6667, 0.1741], ["Si", 0.3333, 0.0, 0.1741], ["Si", 0.1667, 0.1667, 0.1741], ["Si", 0.3333, 0.5, 0.1741], ["Si", 0.5, 0.8333, 0.1741], ["Si", 0.5, 0.3333, 0.1741], ["Si", 0.6667, 0.6667, 0.1741], ["Si", 0.8333, 0.0, 0.1741], ["Si", 0.6667, 0.1667, 0.1741], ["Si", 0.8333, 0.5, 0.1741], ["Si", 0.0, 0.8333, 0.1741], ["Si", 0.0, 0.3333, 0.1741], ["C", 1.0, 0.5, 0.1884], ["C", 0.1667, 0.8333, 0.1884], ["C", 0.0, 0.0, 0.1884], ["C", 0.1667, 0.3333, 0.1884], ["C", 0.3333, 0.6667, 0.1884], ["C", 0.3333, 0.1667, 0.1884], ["C", 0.5, 0.5, 0.1884], ["C", 0.6667, 0.8333, 0.1884], ["C", 0.5, 1.0, 0.1884], ["C", 0.6667, 0.3333, 0.1884], ["C", 0.8333, 0.6667, 0.1884], ["C", 0.8333, 0.1667, 0.1884], ["Si", 1.0, 0.5, 0.2321], ["Si", 0.1667, 0.8333, 0.2321], ["Si", 0.0, 0.0, 0.2321], ["Si", 0.1667, 0.3333, 0.2321], ["Si", 0.3333, 0.6667, 0.2321], ["Si", 0.3333, 0.1667, 0.2321], ["Si", 0.5, 0.5, 0.2321], ["Si", 0.6667, 0.8333, 0.2321], ["Si", 0.5, 1.0, 0.2321], ["Si", 0.6667, 0.3333, 0.2321], ["Si", 0.8333, 0.6667, 0.2321], ["Si", 0.8333, 0.1667, 0.2321], ["C", 0.1667, 0.6667, 0.2466], ["C", 0.3333, 0.0, 0.2466], ["C", 0.1667, 0.1667, 0.2466], ["C", 0.3333, 0.5, 0.2466], ["C", 0.5, 0.8333, 0.2466], ["C", 0.5, 0.3333, 0.2466], ["C", 0.6667, 0.6667, 0.2466], ["C", 0.8333, 0.0, 0.2466], ["C", 0.6667, 0.1667, 0.2466], ["C", 0.8333, 0.5, 0.2466], ["C", 0.0, 0.8333, 0.2466], ["C", 0.0, 0.3333, 0.2466], ["H", 0.1667, 0.6667, 0.2713], ["H", 0.3333, 0.0, 0.2713], ["H", 0.1667, 0.1667, 0.2713], ["H", 0.3333, 0.5, 0.2713], ["H", 0.5, 0.8333, 0.2713], ["H", 0.5, 0.3333, 0.2713], ["H", 0.6667, 0.6667, 0.2713], ["H", 0.8333, 0.0, 0.2713], ["H", 0.6667, 0.1667, 0.2713], ["H", 0.8333, 0.5, 0.2713], ["H", 0.0, 0.8333, 0.2713], ["H", 0.0, 0.3333, 0.2713], ["O", 0.5826, 0.5629, 0.9127], ["Hf", 0.855, 0.9555, 0.7092], ["O", 0.4997, 0.5133, 0.9641], ["O", 0.0529, 0.7705, 0.8547], ["O", 0.1037, 0.9966, 0.794], ["O", 0.1882, 0.0117, 0.9113], ["O", 0.3511, 0.6603, 0.961], ["Hf", 0.908, 0.9506, 0.8085], ["Al", 0.2263, 0.6994, 0.756], ["O", 0.5158, 0.51, 0.6679], ["Hf", 0.4853, 0.8278, 0.8769], ["Hf", 0.7349, 0.3781, 0.7517], ["Hf", 0.4001, 0.638, 0.8136], ["O", 0.6537, 0.8295, 0.9076], ["O", 0.6803, 0.412, 0.7915], ["N", 0.2653, 0.0333, 0.8447], ["O", 0.2218, 0.5824, 0.7847], ["O", 0.1149, 0.5918, 0.7257], ["O", 0.3819, 0.0514, 0.7349], ["O", 0.8413, 0.658, 0.6686], ["O", 0.3779, 0.6293, 0.9051], ["Hf", 0.655, 0.7606, 0.7626], ["O", 0.8677, 0.9717, 0.7627], ["Hf", 0.8098, 0.1289, 0.7611], ["O", 0.9873, 0.0199, 0.9605], ["O", 0.9722, 0.0627, 0.9014], ["N", 0.8602, 0.1286, 0.811], ["Hf", 0.3432, 0.9978, 0.9361], ["Hf", 0.4002, 0.4066, 0.7496], ["O", 0.0437, 0.5852, 0.8235], ["Hf", 0.0806, 0.3831, 0.7048], ["N", 0.4992, 0.5553, 0.7835], ["O", 0.6574, 0.3339, 0.6689], ["O", 0.8132, 0.1543, 0.9636], ["N", 0.2314, 0.4052, 0.8294], ["O", 0.9341, 0.1807, 0.7181], ["N", 0.1673, 0.3439, 0.9591], ["Hf", 0.9474, 0.5549, 0.8673], ["Hf", 0.631, 0.5299, 0.8171], ["Hf", 0.4594, 0.1636, 0.8669], ["Hf", 0.7232, 0.6982, 0.8809], ["N", 0.3281, 0.1522, 0.6723], ["N", 0.6914, 0.8451, 0.6734], ["O", 0.9373, 0.3532, 0.8545], ["N", 0.662, 0.9397, 0.731], ["O", 0.4124, 0.9492, 0.8958], ["O", 0.8465, 0.66, 0.9615], ["O", 0.5054, 0.0014, 0.6726], ["Hf", 0.007, 0.6416, 0.6951], ["O", 0.8141, 0.4654, 0.9082], ["O", 0.5825, 0.1418, 0.8391], ["Hf", 0.8867, 0.1427, 0.863], ["O", 0.6567, 0.3336, 0.9646], ["O", 0.3377, 0.672, 0.67], ["O", 0.3924, 0.8071, 0.7378], ["Hf", 0.2499, 0.1999, 0.8193], ["O", 0.1802, 0.8355, 0.9604], ["Al", 0.2147, 0.0123, 0.7582], ["Hf", 0.1712, 0.1985, 0.9281], ["O", 0.1483, 0.8373, 0.6707], ["O", 0.0045, 0.9989, 0.6697], ["O", 0.1515, 0.3269, 0.6687], ["O", 0.9144, 0.7499, 0.9034], ["Hf", 0.0433, 0.4072, 0.8105], ["N", 0.3572, 0.2942, 0.8993], ["O", 0.1494, 0.3647, 0.8991], ["Hf", 0.5053, 0.7877, 0.6993], ["O", 0.0606, 0.1104, 0.845], ["N", 0.3399, 0.1821, 0.9583], ["O", 0.2055, 0.8393, 0.7746], ["N", 0.553, 0.377, 0.7261], ["O", 0.6664, 0.1887, 0.7286], ["Hf", 0.5049, 0.1913, 0.6984], ["O", 0.4506, 0.3308, 0.8396], ["O", 0.8372, 0.5437, 0.7231], ["N", 0.9797, 0.4836, 0.9567], ["Al", 0.5221, 0.6685, 0.9379], ["N", 0.9951, 0.4812, 0.6712], ["Hf", 0.3463, 0.4499, 0.8741], ["O", 0.5611, 0.2168, 0.9121], ["Al", 0.5165, 0.9982, 0.7454], ["O", 0.7591, 0.5573, 0.8546], ["O", 0.6741, 0.9785, 0.8563], ["O", 0.5184, 0.6263, 0.7235], ["Al", 0.1623, 0.0054, 0.6876], ["O", 0.7905, 0.7576, 0.7263], ["Hf", 0.206, 0.8269, 0.8229], ["Hf", 0.0629, 0.9441, 0.8747], ["O", 0.5018, 0.0043, 0.9628], ["O", 0.7954, 0.1504, 0.906], ["Hf", 0.6652, 0.5717, 0.7008], ["O", 0.7782, 0.7321, 0.7971], ["N", 0.5281, 0.6315, 0.8511], ["O", 0.6606, 0.8224, 0.963], ["O", 0.6071, 0.0797, 0.7803], ["Al", 0.9461, 0.6287, 0.9322], ["Hf", 0.7736, 0.2934, 0.933], ["Hf", 0.8118, 0.9989, 0.9344], ["O", 0.0858, 0.6194, 0.9043], ["Al", 0.6322, 0.0247, 0.8182], ["O", 0.5885, 0.8426, 0.7978], ["Hf", 0.1728, 0.5123, 0.9322], ["Hf", 0.5129, 0.3629, 0.933], ["N", 0.3664, 0.7932, 0.8374], ["O", 0.854, 0.8703, 0.8535], ["O", 0.911, 0.3529, 0.7683], ["O", 0.3091, 0.214, 0.7731], ["O", 0.099, 0.9784, 0.7251], ["O", 0.2288, 0.3984, 0.7326]]}, "definitions": "The barrier for holes is the channel's valence edge less the insulator's, and that for electrons is the insulator's conduction edge less the channel's. By our own rule, the glass's valence edge passes over one filled level for every 20 anions, which in oxides usually puts it 0.2 to 0.7 eV under the highest, and with nitrogen can put it further. Its conduction edge passes over up to as many empty levels that are spread over fewer than ten atoms.", "run_times": ["r²SCAN and HSE06 on the channel's crystal (8 atoms): 8 s on 16 vCPUs (Intel Xeon).", "melt, quench and vibrations of the glass with PET-MAD, 6 runs (109 atoms): 2,021 to 3,197 s each on 4 vCPUs (AMD EPYC).", "r²SCAN relaxation of the glass in the DFT code, 6 runs (109 atoms): 165 to 440 s each on 16 vCPUs (AMD EPYC).", "levels of the glass in the DFT code, once with HSE06 and twice with dielectric-dependent PBE0, 6 runs (109 atoms): 573 to 859 s each on 16 vCPUs (AMD EPYC, Intel Xeon).", "melt and quench of the insulator on the channel with PET-MAD, 10 runs (277 atoms): 1,428 to 2,569 s each on 16 vCPUs (AMD EPYC).", "r²SCAN relaxation of the stack in the DFT code, 10 runs (373 atoms): 226 to 657 s each on 16 vCPUs (AMD EPYC, Intel Xeon)."]}